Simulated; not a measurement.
{"formula": "Li2TiO3", "space_group": "C2/c", "property": "effective masses", "method": {"name": "r²SCAN without spin–orbit coupling or phonons, as the bare bands' conductivity masses, averaged over each edge's carriers at 300 K", "program": "The DFT code and BoltzTraP2 26.3.1", "known_error": "In our tests against HSE06 with spin–orbit coupling, r²SCAN's mean masses were 8% off for the electrons of 12 semiconductors and 13% off for the holes of nine, which were mostly too light."}, "notes": ["A carrier's mass is the harmonic mean over directions.", "The distance to the next band is the least at one k-point, among the states within 0.1 eV of the edge.", "Coordinates of k are in the reciprocal axes of the conventional cell.", "The remaining notes are on the crystal's structure and ground state.", "In a wide-gap oxide of Ti, V, Nb, Ta, Mo or W, the gap in r²SCAN is typically 0 to 15% below the measured edge of absorption, by our tests."], "values": {"electron_mass_mₑ": 2.3, "electron_masses_by_direction_mₑ": {"at 5° from the normal to the bc plane": 1.8, "along b": 2.2, "at 5° from c": 3.4}, "electron_density_of_states_mass_mₑ": 3.8, "effective_density_of_conduction_states_at_300_K_per_cm3": 1.9e+20, "conduction_bottom_at": "zone-boundary point k = (0.5, 0.5, −0.5)", "distance_to_the_next_conduction_band_eV": 0.08, "hole_mass_mₑ": 2.0, "hole_masses_by_direction_mₑ": {"at 3° from the normal to the ab plane": 1.2, "along b": 2.9, "at 3° from a": 3.1}, "hole_density_of_states_mass_mₑ": 6.1, "effective_density_of_valence_states_at_300_K_per_cm3": 3.8e+20, "valence_top_at": "near k = (0, 0.42, 0)", "distance_to_the_next_valence_band_eV": 0.0}, "structure": {"cell": {"a": 5.047, "b": 8.761, "c": 9.694, "beta": 100.23}, "sites": [["Li", "4c", 0.25, 0.25, 0], ["Li", "4e", 0, 0.5842, 0.25], ["Li", "8f", 0.2396, 0.4203, 0.4995], ["Ti", "4e", 0, 0.2494, 0.25], ["Ti", "4e", 0, 0.9172, 0.25], ["O", "8f", 0.1057, 0.0842, 0.1365], ["O", "8f", 0.1389, 0.406, 0.1341], ["O", "8f", 0.1401, 0.2371, 0.6364]], "relaxed_in": "r²SCAN", "starting_structure": "a measured one from the Crystallography Open Database"}, "ground_state": {"method": "r²SCAN", "program": "dft", "energy_above_hull_meV_per_atom": 0, "magnetic_order": "none"}, "run_times": {"this_property": ["r²SCAN single point with band energies, 5 runs (24 atoms, 50 k-points): from 12 s (bands at 78 k-points) to 19 s (bands at 320 k-points) on 16 vCPUs, summing to 77 s.", "r²SCAN single point with band energies (24 atoms, 50 k-points, bands at 1 k-point): 8 s on 4 vCPUs (AMD EPYC).", "BoltzTraP2, band interpolation and Boltzmann transport (24 atoms, 10 bands, 602 irreducible k-points): 9 s on 4 vCPUs (AMD EPYC).", "Together these used 22 vCPU-minutes."]}}